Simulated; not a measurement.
{"formula": "SrCa", "space_group": "Pmma", "property": "magnetic ground state among collinear orders", "method": {"name": "r²SCAN", "program": "dft", "known_error": "On metals with no moment on V to Ni or in an f shell in our tests, it told rightly whether a magnet has a net moment or is an antiferromagnet in 4 of 7, gave moments to 7 of 18 that have no magnetic order, and made weak magnets' moments several times too large. Its competing phases and elements may have used any of our builds. Put on one zero, their energies agreed within 0.13 meV per atom in nine of ten, but about one magnetic run in fifty ended in another state."}, "notes": ["The moments are spins alone, and a site's is that within a sphere whose radius is about 0.4 of its atom's shortest bond.", "The polarisation is averaged over about 0.1 eV."], "caution": "Some of these results are doubtful; see the notes after them.", "structure": {"cell": {"a": 6.711, "b": 4.132, "c": 7.144}, "sites": [["Sr", "2e", 0.25, 0, 0.1717], ["Ca", "2f", 0.25, 0.5, 0.6633]], "relaxed_in": "r²SCAN", "starting_structure": "a calculated one from the Alexandria database"}, "values": {"magnetic_order": "ferrimagnetic", "kind_of_order_is_decided_in_this_method": false, "net_moment_μB_per_formula_unit": 0.01, "magnetisation_T": 0.001, "site_moments_μB": {"Ca": -0.05}, "spin_polarisation_at_fermi_level_percent": 22, "list_of_orders": [{"order": "weak moments", "energy_meV_per_magnetic_atom": -72}, {"order": "the ground state's order", "energy_meV_per_magnetic_atom": -5.7}, {"order": "no moments", "energy_meV_per_magnetic_atom": 0}]}, "ground_state": {"method": "r²SCAN", "program": "dft", "energy_above_hull_meV_per_atom": 0}, "notes_on_the_results": {"notes": ["By their coarse meshes of k-points, the list's energies can be several meV off.", "The magnetic order is undecided, since a rougher run with opposed spins, which are slight within the atomic spheres, ended near or below parallel spins and wasn't followed up. The values are for the lowest of the other states. The sites' moments are largely cancelled by an opposed spin that is spread over the other atoms and between them. DFT often gives a metal weak moments that the real one lacks, so this one's may not be real.", "No state is clearly lower than this one, of those found from seven collinear starts. The list's distances and energies, per Ca, are from rougher runs with fewer k-points, on the structure relaxed from parallel spins. With the two compared states relaxed and with the full k-points, the best other state whose large spins aren't parallel lies 69 meV per Ca higher. One rougher run, whose opposed spins are slight within the atomic spheres, ended level with parallel spins, and isn't counted among the other states. So parallel spins may lead by less or not at all."]}}